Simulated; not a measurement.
{"formula": "BaEuH2I2", "space_group": "P4mm", "property": "Mössbauer parameters", "of": {"nucleus": "151Eu"}, "method": {"name": "r²SCAN+rVV10", "program": "dft", "known_error": "In our tests its isomer shifts missed 26 measured ones by 1.3 mm/s on average, of a range of 14."}, "notes": ["The parameters are for atoms at rest. Velocities are for the γ ray of 21.54 keV. The coupling is eQVzz, for the ground level's tabulated quadrupole moment Q of +903 mb (Stone, IAEA, INDC(NDS)-0833, 2021).", "The isomer shift is against EuF₃, from the density at the nucleus by a straight line that is fitted to the measured shifts of 26 sites. It spreads the shifts of Eu(II) about half as widely again as they are measured. For Eu(III) it has held only in oxides and a fluoride. Beside Cl and Br, r²SCAN left that ion partly divalent, and its shift 4 mm/s too low. We haven't compared this nucleus's calculated couplings with measured ones.", "Spin–orbit coupling is left out, which can move the gradients at and beside Eu and I. In our tests it moved some heavy elements' by next to nothing, and Bi's in Bi₂Se₃ by over half.", "The gradients are those of the magnetic state, whose order, uneven filling of the orbitals or slight distortion can give a site a gradient or an asymmetry that the structure's symmetry forbids.", "The line was fitted to shifts from −13.6 to +0.8 mm/s, so one outside that range may be further off.", "The remaining notes are on the crystal's structure and ground state.", "r²SCAN can make the volume of a compound of divalent Eu 5% too small.", "r²SCAN puts europium's filled 4f states too high, so the real gap may be much wider than r²SCAN's.", "With spin–orbit coupling a gap in r²SCAN+rVV10 is usually too narrow, so it needn't be nearer the real one than the gap without.", "r²SCAN+rVV10 can choose the wrong magnetic order, or give one to a crystal that really has none."], "caution": "The crystal's structure or ground state is in some doubt; see the notes after the results.", "values": {"sites": {"Eu": {"isomer_shift_mm_per_s": -13.8, "quadrupole_coupling_mm_per_s": 9.56, "Vzz_1e21_V_per_m2": 7.6, "asymmetry": 0, "Vzz_axis": "along c"}}}, "structure": {"cell": {"a": 4.499, "c": 7.762}, "sites": [["Ba", "1a", 0, 0, 0], ["Eu", "1b", 0.5, 0.5, 0.3369], ["H", "2c", 0.5, 0, 0.1801], ["I", "1a", 0, 0, 0.5006], ["I", "1b", 0.5, 0.5, 0.8156]], "relaxed_in": "r²SCAN+rVV10", "starting_structure": "a calculated one from the Open Quantum Materials Database"}, "ground_state": {"method": "r²SCAN+rVV10", "program": "dft", "energy_above_hull_meV_per_atom": 29, "magnetic_order": "antiferromagnetic"}, "notes_on_the_results": {"notes": ["No hyperfine field is given, since in our tests at Eu and Gd its contact part was 3 to 8 times the whole measured field.", "The remaining notes are on the crystal's structure and ground state.", "The crystal's strongest bonds, judged by their lengths, formed layers before its relaxation, and now form a three-dimensional network."]}, "run_times": {"this_property": ["r²SCAN+rVV10 single point with electric field gradients (12 atoms, 144 k-points, spin-polarised): 33 s on 16 vCPUs (Intel Xeon)."]}}